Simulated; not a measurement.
{"formula": "BaIn2Se4", "space_group": "Fddd", "property": "point defect", "of": {"defect": "In on Se's site", "site": ["Se", "32h", 0.0166, 0.0853, 0.7512]}, "method": {"name": "DD-RSH-CAM supercell at one k-point, with the atoms held where r²SCAN+rVV10 left them after a search in PBEsol, and corrected for its size", "program": "VASP 6.6.1, with our DFT code for the band gap and the permittivities, and pydefect 0.10.1 for the correction"}, "notes": ["Charges from +3 to −3 were calculated, in a supercell of 56 atoms whose images lie 13.2 Å apart. There, at one mean-value k-point, away from Γ, VASP relaxed 25 defect structures with PBEsol, and then, with r²SCAN+rVV10, the best at each charge that the defect held. A relaxation stops, often at its first step in the second functional, once it is predicted to gain under 4 meV more in the first or 8 meV in the second, and that gain is counted. One that runs out of steps may have up to 50 meV left. The size correction (after Kumagai and Oba) uses a static permittivity of 8.0 to 10.6 by axis. Of three sites it is on the one that is lowest at a charge of −3, by 0.09 and 0.17 eV in PBEsol. Its other charges were started only there, and on another site its levels may differ. Of the four sites that Se has, only three were calculated.", "The remaining notes are on the crystal's structure and ground state.", "The gap in r²SCAN+rVV10 is typically 20 to 30% too narrow, by our tests."], "caution": "Some of these results are doubtful; see the notes after them.", "structure": {"origin_choice": 2, "cell": {"a": 13.639, "b": 22.529, "c": 22.768}, "sites": [["Ba", "8a", 0.125, 0.125, 0.125], ["Ba", "8b", 0.125, 0.125, 0.625], ["Ba", "16g", 0.125, 0.125, 0.3726], ["In", "32h", 0.0868, 0.3043, 0.2498], ["In", "32h", 0.1245, 0.2613, 0.7507], ["Se", "32h", 0.001, 0.25, 0.3372], ["Se", "32h", 0.0014, 0.2504, 0.6633], ["Se", "32h", 0.0043, 0.0927, 0.2488], ["Se", "32h", 0.0166, 0.0853, 0.7512]], "relaxed_in": "r²SCAN+rVV10", "starting_structure": "a calculated one from the Materials Project"}, "values": {"host_band_gap_eV": 3.21, "stable_charges": null, "transition_levels": [{"charges": "+3/+2", "above_valence_band_eV": null, "below_conduction_band_eV": null}, {"charges": "+2/+1", "above_valence_band_eV": null, "below_conduction_band_eV": null}, {"charges": "+1/-1", "above_valence_band_eV": null, "below_conduction_band_eV": null}, {"charges": "-1/-3", "above_valence_band_eV": null, "below_conduction_band_eV": null}]}, "ground_state": {"method": "r²SCAN+rVV10", "program": "our DFT code", "energy_above_hull_meV_per_atom": 0, "magnetic_order": "none"}, "notes_on_the_results": {"notes": ["VASP then ran DD-RSH-CAM on seven of the defect's structures and on the perfect cell, with the atoms held. Those are the states that were stable in r²SCAN or might become so, and the hybrid hasn't tested any other charge. The valence-band top is the perfect cell's highest level, moved by r²SCAN's step from its k-point to the true top, and the gap of 3.2 eV is DD-RSH-CAM's by our DFT code. DD-RSH-CAM's share of exact exchange falls from 100% at short range to 17% at long range, which is the inverse of the crystal's electronic permittivity, and is half way between at 0.4 Å.", "As the Fermi level rises through the gap, the defect's charge seems to go from +3 to +2, then +1, then −1, then −3. (+3/+2) isn't settled, and came out 1.13 eV above the valence-band top and 2.08 eV below the conduction-band bottom. (+2/+1) isn't settled, and came out 1.19 eV above the valence-band top and 2.02 eV below the conduction-band bottom. (+1/−1) isn't settled, and came out 2.58 eV above the valence-band top and 0.63 eV below the conduction-band bottom. It takes more than one electron at once (negative U), and there the charge 0 lies 0.30 eV higher. (−1/−3) isn't settled: at a charge of −2, its hole might trap itself in so polar a crystal, and no distortion that would trap it was calculated. Whatever that state's energy, the charges −1 and −3 cross 3.17 eV above the valence-band top and 0.04 eV below the conduction-band bottom. The charge of −1 may not be stable at all, since the state at a charge of −2 may lie lower.", "Counting from the valence-band top, the study from r²SCAN+rVV10's energies, in HSE06's gap of 2.7 eV, has (+3/+2) at 0.57 eV; (+2/+1) at 0.75 eV; (+1/−1) at 2.11 eV; (−1/−3) unsettled at 2.65 eV. That puts (+3/+2) 2.10 eV, (+2/+1) 1.92 eV and (+1/−1) 0.56 eV below HSE06's conduction-band bottom.", "At a charge of −3, it has 3 In at 2.71 to 3.00 Å, 1 Se at 2.86 Å and 1 Ba at 3.50 Å, where Se had 2 In at 2.55 to 2.63 Å and 2 Ba at 3.35 Å (of which 1 Ba is now 3.93 Å away), and lies 0.7 Å off the site, and one Se atom has moved 1.1 Å towards the defect's site. At a charge of −1, it has 2 In at 2.73 to 2.90 Å, 1 Se at 3.25 Å and 1 Ba at 3.26 Å, where Se had 2 In at 2.55 to 2.63 Å and 2 Ba at 3.35 Å (of which 1 Ba is now 4.49 Å away), and lies 1.2 Å off the site. At a charge of +1, it has 3 Se at 2.72 to 2.96 Å and 1 In at 3.08 Å, where Se had 2 In at 2.55 to 2.63 Å and 2 Ba at 3.35 Å (of which 2 Ba are now 3.98 to 5.35 Å away and 1 In is now 3.97 Å away), and lies 2.1 Å off the site, and one In atom has moved 2.0 Å off its site. At a charge of +2, with one unpaired electron and 53% of the atoms' spin on two In, it has 3 Se at 2.63 to 2.78 Å and 1 In at 2.92 Å, where Se had 2 In at 2.55 to 2.63 Å and 2 Ba at 3.35 Å (of which 2 Ba are now 4.18 to 5.55 Å away and 1 In is now 3.87 Å away), and lies 2.3 Å off the site, and one In atom has moved 1.7 Å off its site. At a charge of +3, it has 3 Se at 2.63 to 3.03 Å and 1 In at 2.74 Å, where Se had 2 In at 2.55 to 2.63 Å and 2 Ba at 3.35 Å (of which 2 Ba are now 3.89 to 5.27 Å away and 1 In is now 3.54 Å away), and lies 2.1 Å off the site, and one In atom has moved 1.1 Å away from the defect's site.", "No charge more positive than +3 was calculated, though it may reach one, so a level may be missing. At a charge of +1, +2 and +3 it has moved so far that it is really an interstitial beside a vacancy. Only the nearest neighbours are listed, so longer bonds may be left out."], "on_the_method": {"known_error": "This sort of defect wasn't checked systematically, but donors' levels deeper than 0.1 eV were 0.4 eV from measured ones on average, and anion vacancies' 0.2 eV."}}, "run_times": {"this_property": ["Our DFT code, r²SCAN DFPT permittivity and Born charges with their ground state (56 atoms, 2×2×2 k-mesh, further k-points of its own for the field's response): 6.3 min on 16 vCPUs (AMD EPYC).", "Our DFT code, RPA@r²SCAN dielectric matrix at one q-point with its ground state (56 atoms, 1 k-point, 7,296 empty bands, 100 eV screening cutoff): 57 min on 16 vCPUs (AMD EPYC).", "Our DFT code, DD-RSH-CAM single point (56 atoms, 3 k-points): 8.5 min on 32 vCPUs (AMD EPYC).", "Our DFT code, r²SCAN single point, 2 runs (56 atoms): 13 s (9 k-points) and 30 s (3×3×3 k-mesh) on 16 vCPUs (AMD EPYC).", "Our DFT code, r²SCAN single point with band energies, 3 runs (56 atoms): from 22 s (9 k-points, bands at 4 k-points) to 35 s (3×3×3 k-mesh, bands at 4 k-points) on 16 vCPUs (AMD EPYC), summing to 90 s.", "Our DFT code, HSE06 single point (56 atoms, 3 k-points): 6.6 min on 32 vCPUs (AMD EPYC).", "Our DFT code, r²SCAN DFPT Γ-point phonons, permittivity and Born charges with their ground state (56 atoms, 2×2×2 k-mesh, further k-points of its own for the field's response): 9.4 min on 16 vCPUs (AMD EPYC).", "pydefect, finite-size charge corrections, 36 runs: 2 to 3 s each on 4 vCPUs (AMD EPYC), summing to 84 s.", "Its runs, timed or not, include those on the perfect crystal, and the semilocal search for the defect's structures."]}}